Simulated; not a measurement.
{"step": "Al(CH3CH(CH2)CH3)Cl* → AlCl* + CH3CH(CH2)CH3*", "abbreviations": {"CH3CH(CH2)CH3": "isobutyl, C4H9"}, "face": "IrAl(110)", "about": "Part of a network of reactions for the thermal atomic layer deposition of IrAl on itself. The slab was cut from the crystal at rev-vdW-DF2's lattice (a = 3.006 Å), and is 6.5 Å thick, with its lowest 50% of atoms held and Al and Ir outermost. In rev-vdW-DF2 it had the lowest surface energy, by only 1 to 3%, of 8 endings of 5 low-index faces that aren't polar, each in its smallest cell, at chemical potentials midway between those of the film's equilibria with its two neighbouring solids. In rev-vdW-DF2's tests of this slab with Cl, CO and an adatom, a finer k-mesh than the energies' moved an energy of adsorption by up to 0.04 eV (2.2%), a wider cell (where the site was the same) by 0.02 eV (1.0%), and more held layers by 0.08 eV (4.1%), where the percentages are of those energies' mean size.", "method": "Plane-wave PAW DFT in our DFT code. rev-vdW-DF2 made the structures and vibrations, from starts that learned potentials proposed, and r²SCAN+rVV10, optB88-vdW and RPBE are single points on those structures. optB88-vdW is close kin to rev-vdW-DF2, so their agreement shows little, and RPBE has no dispersion, so it binds large fragments too weakly. A star marks what is adsorbed. Each fragment is alone in its cell on a clean face, where a film that grows is crowded and rough. Energies are electronic, with no zero-point energy unless they say so. The slab is Al32Ir32, with its lowest 32 atoms held, in a cell of 1.02 nm² by 25 Å, with a dipole correction. Its k-mesh is 2×2 shifted for structures and 3×3 for energies, which are extrapolated from a Gaussian smearing of 0.2 eV. Each energy had a search for lower electronic states. rev-vdW-DF2's also tested for a magnet, and the other methods have spin only where it found one. Wavenumbers are with the slab held still, so by the reduced mass the stretch of a bond to one of its atoms is too low, by up to about half where that atom is much the lighter. Reactants and products are each at their lowest found, and apart, from runs that aren't among those timed here. Atoms count as bonded within 1.22 times the sum of their covalent radii plus 0.1 Å, and hollows of different stacking aren't told apart.", "search": "The learned potential PET-MAD began 18 scans and 40 guesses with the bonds half made, and refined the lowest, which it also tried at 24 other places. Another learned potential climbed from 32 copies of the lowest tops. DFT tried 3 of the lowest paths, and a lower one may exist. Moves between sites and conformers are taken to be faster than the step. One calculator jumped between all these structures, which is the likely cause of any warning on its trajectory's energy.", "known_errors": ["Against 15 barriers of small molecules on Ru, Rh, Ir and NiAl, derived from measurements (three are those of functionals that match molecular beams, one of them RPBE), the mean absolute error was 0.41 eV (46% of the mean size) in rev-vdW-DF2, 0.50 (55%) in r²SCAN+rVV10, 0.35 (39%) in optB88-vdW and 0.16 (18%) in RPBE. On average rev-vdW-DF2 put the 7 from the gas 0.56 eV (77%) too low, the 5 splittings on the surface 0.29 eV (31%) too low and the 3 recombinations 0.28 eV (22%) too high. In rev-vdW-DF2, 29 differences between them of over 0.2 eV (0.87 on average) were 58% off, and 86% had the right sign. So rev-vdW-DF2 missed our pass mark (0.2 eV and 25%, with differences under 50% off and 85% right in sign). RPBE met it. Trends between faces are barely tested. No measured case had a halogen, a precursor or a large ligand, or was on Mo or a silicide.", "In all 26 whole reactions that were checked against tabulated enthalpies (of metal halides, carbonyls and RuO₄), all four methods put the way from the gaseous precursor to the film too far uphill, by a mean 1.6 to 1.9 eV a molecule (47% to 57% of the mean size). Their spread doesn't show this error, and how it's shared among the steps is unknown.", "A random 162 steps were searched again on PET-MAD alone, about three times as hard and from another seed. In rev-vdW-DF2 its top was over 0.1 eV lower (about 14% of a typical barrier) in 24, and that much higher in 11. Only 10 of the lower ones were converged saddles that lead to the products, and those were at most 0.5 eV lower.", "As a test of the program alone, VASP made r²SCAN+rVV10 single points on the same structures for 1099 steps of smaller fragments without spin. Its barriers differed from our DFT code's by a mean 0.004 eV (0.6% of their mean size), and by at most 0.03."], "outcome": "The top is a saddle that was converged on DFT's forces, with a negative curvature along its mode. DFT relaxations from its two sides gave the structures before and after it. Those could stop at 0.05 eV/Å, so either may be a shelf and no true minimum.", "top_above_the_reactants_eV": {"rev-vdW-DF2": 0.57, "r²SCAN+rVV10": 0.42, "optB88-vdW": 0.65, "RPBE": 0.87, "range": "0.45 eV, 72% of their mean size (0.23 eV without RPBE)"}, "reaction_energy_eV": {"rev-vdW-DF2": -0.21, "r²SCAN+rVV10": -0.34, "optB88-vdW": -0.1, "RPBE": -0.15, "range": "0.24 eV, 120% of their mean size (0.24 eV without RPBE)", "signs": "agree"}, "rates": {"about": "By transition-state theory, at kT/h over the highest in free energy of the top and the two sides, with no tunnelling, diffusion or count of equivalent paths. Where two fragments meet, a constant is per site, and is to be multiplied by both coverages. The adsorbate's atoms vibrate harmonically on a rigid slab, with imaginary modes and those under 50 cm⁻¹ raised to that, which understates the entropy of what is loosely bound.", "°C": [200, 300, 400], "forward": {"rev-vdW-DF2_zero_point_change_to_the_top_eV": -0.09, "rev-vdW-DF2_prefactor_over_the_top_at_300_°C_per_s": "9.1e+11", "log10_rate_constant_per_s": {"rev-vdW-DF2": [6.9, 7.8, 8.4], "r²SCAN+rVV10": [8.4, 9.1, 9.5], "optB88-vdW": [6.0, 7.0, 7.8], "RPBE": [3.7, 5.1, 6.2], "range": [4.7, 4.0, 3.3], "range_without_RPBE": [2.4, 2.1, 1.7]}}, "backward": {"rev-vdW-DF2_zero_point_change_to_the_top_eV": -0.08, "rev-vdW-DF2_prefactor_over_the_top_at_300_°C_per_s": "1.4e+12", "log10_rate_constant_per_s": {"rev-vdW-DF2": [4.7, 6.0, 7.0], "r²SCAN+rVV10": [4.9, 6.2, 7.1], "optB88-vdW": [4.9, 6.2, 7.1], "RPBE": [2.1, 3.9, 5.2], "range": [2.8, 2.3, 1.9], "range_without_RPBE": [0.2, 0.2, 0.1]}}}, "in_rev-vdW-DF2": {"apart": {"Al(CH3CH(CH2)CH3)Cl*": "Al to 2 Al and 2 Ir; Cl to 1 Al", "AlCl*": "Al to 2 Al and 2 Ir", "CH3CH(CH2)CH3*": "C to 1 Ir"}, "along_the_path": {"before": {"eV_against_the_top_on_the_structures_mesh": -0.61, "parting_Al1–C2_Å": 1.98, "bonded": "Al to 2 Al and 2 Ir; Cl to 1 Al"}, "top": {"eV_against_the_top_on_the_structures_mesh": 0.0, "parting_Al1–C2_Å": 2.75, "bonded": "Al to 2 Al and 2 Ir; C to 1 Al"}, "after": {"eV_against_the_top_on_the_structures_mesh": -0.76, "parting_Al1–C2_Å": 4.29, "bonded": "Al to 2 Al and 2 Ir; C to 1 Ir"}}, "at_the_top": {"bonds_to_the_slab_Å": {"Al1–Ir(s)": [2.45, 2.48], "Al1–Al(s)": [2.66, 2.96], "C2–Al(s)": [2.12]}, "own_bonds_Å": {"C2–C5": 1.54, "C5–H6": 1.16, "C5–C7": 1.53, "C5–C11": 1.52, "Al1–Cl15": 2.12}, "bader_charge_e": 0.54, "bader_charges_e": {"Al1": 1.98, "C2": -0.66, "C5": 0.06, "C7": 0.02, "C11": 0.01, "Cl15": -0.81}, "work_function_eV": {"clean": 5.22, "with_it": 4.97}, "d_band_centre_of_the_bonded_atoms_when_clean_eV": -1.69, "largest_move_of_a_slab_atom_Å": 0.12, "wavenumbers_cm-1": "139i 57 62 66 83 116 160 163 192 211 238 248 303 364 403 453 530 554 801 869 911 937 967 1027 1098 1119 1164 1208 1250 1333 1344 1364 1421 1423 1438 1445 2242 2515 2870 2916 2919 2981 2983 2995 3004", "structure_Å": "Al1 0.00 0.00 1.77; C2 2.08 -1.78 2.06; H3 2.19 -2.90 1.86; H4 1.30 -1.81 2.85; C5 3.41 -1.27 2.62; H6 4.11 -1.08 1.72; C7 4.13 -2.31 3.48; H8 5.12 -1.95 3.80; H9 4.27 -3.26 2.93; H10 3.54 -2.53 4.38; C11 3.29 0.06 3.34; H12 2.78 0.82 2.73; H13 4.29 0.45 3.62; H14 2.70 -0.06 4.27; Cl15 -0.39 0.24 3.84; Al(s) 1.72 -1.13 0.08; Al(s) -1.86 1.39 -0.07; Ir(s) 0.78 1.35 -0.16; Ir(s) -0.97 -1.11 -0.19"}}, "run_times": ["a search for a fragment's poses with the learned potential PET-MAD (79 atoms): 596 s on 16 vCPUs (AMD EPYC).", "a search for a step's saddles with the learned potential PET-MAD (79 atoms): 985 s on 16 vCPUs (Intel Xeon).", "rev-vdW-DF2 search for a saddle and its ends in our DFT code, with the learned potential PET-MAD choosing the steps, 2 runs (79 atoms): 188 to 1,445 s each on 16 vCPUs (AMD EPYC, Intel Xeon).", "rev-vdW-DF2 relaxation of a slab in our DFT code (64 atoms): 18 s on 16 vCPUs (AMD EPYC).", "rev-vdW-DF2 single point on a slab in our DFT code, with a search for lower electronic states, 3 runs (64 to 79 atoms): 13 to 244 s each on 16 vCPUs (AMD EPYC).", "r²SCAN+rVV10 single point on a slab in our DFT code, with a search for lower electronic states, 2 runs (64 to 79 atoms): 79 to 169 s each on 16 vCPUs (AMD EPYC).", "optB88-vdW single point on a slab in our DFT code, with a search for lower electronic states, 2 runs (64 to 79 atoms): 30 to 46 s each on 16 vCPUs (AMD EPYC, Intel Xeon).", "RPBE single point on a slab in our DFT code, with a search for lower electronic states, 2 runs (64 to 79 atoms): 19 to 62 s each on 16 vCPUs (AMD EPYC, Intel Xeon).", "searches for saddles and their ends with a learned potential, and not DFT (79 atoms): 27 s on one shared H100.", "rev-vdW-DF2 force constants of an adsorbate by finite differences in our DFT code, 3 runs (79 atoms): 376 to 682 s each on 16 vCPUs (AMD EPYC, Intel Xeon)."]}